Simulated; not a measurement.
{"formula": "HfZr3O8", "space_group": "P1", "property": "point defect", "of": {"defect": "interstitial Zr"}, "method": {"name": "HSE06 supercell at one k-point, with the atoms relaxed from where r²SCAN left them after a search in PBEsol, and corrected for its size, with r²SCAN's changes of energy in a larger supercell of 192 atoms", "program": "VASP 6.6.1, with our DFT code for the band gap and the permittivities, and pydefect 0.10.1 for the correction", "known_error": "This sort of defect wasn't checked systematically, but donors' levels deeper than 0.1 eV were 0.3 eV from measured ones on average, and anion vacancies' 0.5 eV; those tests had no larger supercell and no relaxation in the hybrid."}, "notes": ["Charges from +4 to 0 were calculated, in a supercell of 96 atoms whose images lie 10.6 Å apart. There, at one mean-value k-point, away from Γ, VASP relaxed 83 defect structures with PBEsol, and then, with r²SCAN, the best at each charge that the defect held. A relaxation stops, often at its first step in the second functional, once it is predicted to gain under 4 meV more in the first or 8 meV in the second, and that gain is counted. One that runs out of steps may have up to 50 meV left. The size correction (after Kumagai and Oba) uses a static permittivity of 21 to 27 by axis.", "Each charge's spin was chosen in PBEsol, at a k-point that splits degenerate levels, so a higher one may be the true one. Only its likeliest places were calculated, so a lower one may have been missed. Only the nearest neighbours are listed, so longer bonds may be left out.", "The remaining notes are on the crystal's structure and ground state.", "The gap in r²SCAN is typically 20 to 30% too narrow, by our tests."], "caution": "Some of these results are doubtful; see the notes after them.", "values": {"host_band_gap_eV": 5.56, "stable_charges": [4, 2, 1, 0], "further_charges_may_be_stable": true, "transition_levels": [{"charges": "+4/+2", "above_valence_band_eV": 3.54, "below_conduction_band_eV": 2.02}, {"charges": "+2/+1", "above_valence_band_eV": 3.81, "below_conduction_band_eV": 1.75}, {"charges": "+1/0", "above_valence_band_eV": 4.08, "below_conduction_band_eV": 1.48}]}, "structure": {"cell": {"a": 5.062, "b": 5.088, "c": 5.276, "alpha": 89.92, "beta": 89.98, "gamma": 89.85}, "sites": [["Hf", "1a", 0, 0, 0], ["Zr", "1a", 0.0015, 0.4996, 0.5627], ["Zr", "1a", 0.534, 0.9992, 0.501], ["Zr", "1a", 0.5339, 0.4999, 0.0624], ["O", "1a", 0.1996, 0.8585, 0.6688], ["O", "1a", 0.2, 0.3551, 0.8999], ["O", "1a", 0.3337, 0.8597, 0.1672], ["O", "1a", 0.3392, 0.361, 0.4006], ["O", "1a", 0.732, 0.7508, 0.8025], ["O", "1a", 0.7329, 0.2495, 0.7626], ["O", "1a", 0.8059, 0.7519, 0.3005], ["O", "1a", 0.807, 0.2502, 0.261]], "relaxed_in": "r²SCAN", "starting_structure": "an ordered model of a disordered alloy, made by putting other elements into a structure from the Materials Project or the Crystallography Open Database and relaxing it with the learned potential PET-OMat"}, "ground_state": {"method": "r²SCAN", "program": "our DFT code", "energy_above_hull_meV_per_atom": 18, "magnetic_order": "none"}, "notes_on_the_results": {"notes": ["VASP then relaxed the perfect cell and five of the defect's structures in HSE06, on the same lattice. The perfect cell's atoms moved by up to 0.02 Å, which gained 0.04 eV, and the defect's structures were given the same moves beforehand. The valence-band top is the perfect cell's highest level, moved by r²SCAN's step from its k-point to the true top. The gap of 5.56 eV is HSE06's by our DFT code on r²SCAN's structure, plus the 0.02 eV by which relaxing widened it at the cell's k-point. These values leave out spin–orbit coupling, which hardly changes the ground state's gap.", "With r²SCAN, VASP also relaxed the states that are stable or nearly so in a larger supercell, of 192 atoms whose images lie 14.3 Å apart, and corrected them likewise. That changed their energies by +0.61 eV at +4, +0.12 eV at +3, +0.07 eV at +2, −0.01 eV at +1 and 0.00 eV at 0. HSE06 wasn't run in that cell, and its energies at those charges are given the same changes. A still larger cell might move a level by up to as much again, either way.", "As the Fermi level rises through the gap, the defect's charge goes from +4 to +2, then +1, then 0. (+4/+2) lies 3.54 eV above the valence-band top and 2.02 eV below the conduction-band bottom. It takes more than one electron at once (negative U), and there the charge +3 lies 0.11 eV higher. (+2/+1) lies 3.81 eV above the valence-band top and 1.75 eV below the conduction-band bottom. (+1/0) lies 4.08 eV above the valence-band top and 1.48 eV below the conduction-band bottom. No negative state was found to be stable in the gap.", "Counting from the valence-band top, the study from r²SCAN's energies, in HSE06's gap of 5.54 eV on r²SCAN's structure, has (+4/+2) at 3.37 eV; (+2/+1) at 3.63 eV; (+1/0) at 3.97 eV.", "At a charge of +4, it has 6 O at 1.99 to 2.10 Å, and one Hf atom has moved 1.0 Å away from it. At a charge of +2, it has 8 O at 2.10 to 2.35 Å, and one O atom has moved 0.7 Å away from it. At a charge of +1, with one unpaired electron and 47% of the atoms' spin on one Zr, it has 8 O at 2.11 to 2.55 Å. At a charge of 0, it has 8 O at 2.15 to 2.55 Å, and one O atom has moved 0.8 Å away from it.", "The defect's own relaxation in HSE06 gained 0.04 eV at +4, 0.03 eV at +3, 0.03 eV at +2, 0.02 eV at +1 and 0.02 eV at 0.", "The following capture's numbers are only for information, and aren't settled, since one of its two states isn't counted as stable. At a charge of +2 the defect can capture a hole from the valence-band top, which frees 3.43 eV. The atoms then move, by 2.3 amu^½ Å in mass-weighted distance, and give 0.77 eV to phonons, so the emission peaks at 2.66 eV. Of that relaxation, 0.33 eV is the correction for the cell's size, mostly for the ions' polarisation beyond it. The motion and its forces are only those within the cell. By the forces that set off that motion, the phonons' mean energy is 63 meV, and so the Huang–Rhys factor is 12. That makes the band 0.52 eV wide at half its height in the cold, and 0.57 eV at 300 K. The two states' parabolas cross 2.3 eV up, which is the classical barrier to capture without light. Any error in HSE06's gap passes into these energies. This capture is at the level (+3/+2), 3.43 eV above the valence-band top and 2.13 eV below the conduction-band bottom. That isn't among the levels above, since the state at a charge of +3 misses being stable by 0.11 eV where it comes nearest. In that state, with one unpaired electron and 51% of the atoms' spin on one Zr, it has 8 O at 2.04 to 2.36 Å.", "Where Zr has a partly filled d or f shell, its levels are less sure, since its starting structures and spins are r²SCAN's, and a hybrid too can misplace such a shell. No run was made at a negative charge, since the search stops where PBEsol shows no level of the defect's own for more electrons, so such a state isn't ruled out.", "HSE06 often makes so wide a gap too narrow, by a few tenths of an eV or, in the widest, by over 2 eV, so levels may lie further from one edge or both than is given, and one just inside the true gap may be missed."]}, "run_times": {"this_property": ["Our DFT code, r²SCAN single point (12 atoms, 72 k-points): 7 s on 4 vCPUs (AMD EPYC 9R45).", "Our DFT code, HSE06 single point with band energies (12 atoms, 36 k-points, bands at 8 k-points): 76 s on 16 vCPUs (AMD EPYC).", "Our DFT code, r²SCAN single point with band energies (12 atoms, 128 k-points, bands at 4 k-points): 14 s on 4 vCPUs (Intel Xeon 6975P-C).", "Our DFT code, r²SCAN DFPT Γ-point phonons, permittivity and Born charges with their ground state (12 atoms, 72 k-points, further k-points of its own for the field's response): 3.4 min on 4 vCPUs (Intel Xeon Platinum 8259CL).", "pydefect, finite-size charge corrections, 73 runs: 2 to 5 s each on 4 vCPUs, summing to 3.0 min.", "Its runs, timed or not, include those on the perfect crystal, and the semilocal search for the defect's structures."]}}